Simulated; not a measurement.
{"molecule": "Mo(CF3)Cl5", "what": "How pentachloro(trifluoromethyl)molybdenum ionises, takes up an electron and breaks into ions, in the gas", "formula": "CCl5F3Mo", "ligands": {"CF3": "trifluoromethyl"}, "about": "Each species is calculated as one molecule in vacuum, in its lowest form found. Molecules are chosen to fill series, and some have never been made.", "series": ["The ions of MoCl5X, in the gas", "Ions by the loss of X from MoCl5X, in the gas", "Ions by the loss of Cl from MoCl5X, in the gas"], "method": {"program": "PySCF 2.15.1, with density fitting. Our own code converges most of its orbitals, by direct minimisation, moves the atoms, and does some of its sums in a faster order.", "structures": "Relaxed in ωB97X-D3(BJ) and def2-TZVP (def2-SVP on C and H past 12 atoms), with core potentials beyond Kr, and with diffuse s and p functions for an anion. Differences of its forces gave the harmonic vibrations. Hirshfeld's charges and spins rest on spherical, spin-restricted Hartree–Fock atoms in their ground configurations, with fractional fillings.", "search": "A neutral's shapes, conformers and spins were searched with the learned potential OrbMol-v2, and then with DFT. Each ion was relaxed in its likely spins, first in def2-SVP, from the neutral's structure, from forms that the potential proposed and, with up to 8 atoms, from stretched and bent ones. It's the lowest form that any start reached, even if its bonds changed. Other isomers weren't searched for, and may lie lower. For Mo(CF3)Cl4, a low form with other bonds that the search had passed over was then tried in ωB97M-V. Whatever its spin, such a further form is given only if, with the shared terms, it's over 0.05 eV below the first in ωB97M-V, and below it in another functional too.", "energies": "Differences of single points on those structures, with all electrons and scalar relativity (X2C), in x2c-TZVPPall with diffuse s, p and d functions (on H, x2c-TZVPall with a diffuse s). Each electronic state is the lowest found in ωB97X-D3(BJ), and the other methods start from it. Open shells are unrestricted, and so is a singlet where that was found to lower it. The main method is ωB97M-V, whose VV10 term is added after convergence, and B2GP-PLYP is a double hybrid. Each species has the spin that is lowest in ωB97M-V, unless all three other functionals put another lower. PBE0, and r²SCAN more so, tend to spread a hole or an extra electron too widely, which makes such ions too stable. An anion counts only if it holds its electron, in ωB97M-V and at its own structure, since the energy of one that doesn't depends on the basis.", "shared_terms": "Every method's value includes the same spin–orbit shift, from two-component X2C with Boettger's screening, in a split-valence basis, with 30% exact and 70% non-collinear Slater exchange, whose spin part is scaled where a transition metal's spin would otherwise change. In tests that scaling itself lowered a state by up to 0.14 eV (2% of an ionisation energy), and which states had it isn't recorded. The shift can also miss much of a degenerate level's lowering, which matters most in small radicals of heavy metals. Adiabatic values and thresholds are for 0 K, with the same unscaled zero-point energies. Vertical ones have none. An affinity is positive where the anion lies below the neutral.", "neutrals_whose_search_was_refined_in_PBE0-D3(BJ)_in_dft": ["Mo(CF3)Cl5", "MoCl5", "CF3"]}, "checks_against_measurements": ["On 24 measured vertical ionisation energies of transition metals' compounds (d⁰ and d¹⁰ halides and oxides, metallocenes and two carbonyls), ωB97M-V is off by a mean of 0.22 eV (2.3%), which passes the limit of 5% that was set beforehand, as do its trends. It had no case like this one, so this counts as unchecked.", "On 23 measured adiabatic ionisation energies of transition metals' compounds (small oxides, carbonyls, Cp compounds and three monofluorides), ωB97M-V is off by a mean of 0.22 eV (2.9%), which passes the limit of 5% that was set beforehand, as do its trends. It had no case like this one, so this counts as unchecked.", "On 36 measured adiabatic electron affinities of transition metals' compounds (mostly oxides and carbonyls, with only two halides), ωB97M-V is off by a mean of 0.20 eV (9.8%), which passes the limit of 12% that was set beforehand, as do its trends. It had no case like this one, so this counts as unchecked.", "On 14 measured vertical detachment energies (two thirds of them of metal halides' closed-shell anions), ωB97M-V is off by a mean of 0.13 eV (2.7%), but that is too few to judge. It gave no value for 1 more. Its mean signed error is -2.0%, and its largest is 0.22 eV. Its differences between related molecules are 17% off, and 5 of the 5 that are clearly not zero have the right sign. The other methods' mean errors are PBE0-D3(BJ) 11.1% on 14, r²SCAN-D4 15.0% on 14, B2GP-PLYP-D3(BJ) 5.4% on 14, CCSD(T) 1.2% on 14.", "On 16 measured thresholds of dissociative ionisation (of halomethanes, three hydrides and three carbonyls), ωB97M-V is off by a mean of 0.25 eV (2.1%), which passes the limit of 3% that was set beforehand, as do its trends. It had no case like this one, so this counts as unchecked.", "Vertical affinities and the other thresholds have no check of their own."], "check_of_the_search": "120 of these molecules, of up to 25 atoms, were drawn at random and calculated again from other starts, with twice the search. Of 63 main-group ones, 59 kept their ionisation energies and adiabatic affinity within 0.05 eV (about 0.5% of an ionisation energy), and in 1 a value changed by over 0.2 eV or only one search found the ion. Of 57 with a transition metal, 54 kept their ionisation energies and adiabatic affinity within 0.05 eV (about 0.5% of an ionisation energy), and in none a value changed by over 0.2 eV or only one search found the ion.", "check_in_a_second_code": "Psi4 1.11 repeated ωB97M-V's single points for 56 small molecules drawn at random, from its own first guess and with no search for the electronic state. Of 99 adiabatic ionisation energies and affinities, 88 agree within 0.02 eV (about 0.2% of an ionisation energy, or 1% of an affinity), and 9 differ by over 0.1 eV. In 8 of those Psi4's total energies are the higher, as they would be if it stopped in a higher state. The median difference is 0.3 meV. ", "doubts": ["Some of these results are doubtful; see the notes after them."], "ionisation": {"vertical_ionisation_energy": {"eV": {"ωB97M-V": 10.39, "PBE0-D3(BJ)": 10.1, "r²SCAN-D4": 9.85, "B2GP-PLYP-D3(BJ)": 10.3}, "agreement": "They agree on its sign, and span 0.54 eV (5% of ωB97M-V's).", "of_which_eV": {"spin–orbit": 0.0}}, "adiabatic_ionisation_energy": {"the_ion_is": "rearranged", "eV": {"ωB97M-V": 6.92, "PBE0-D3(BJ)": 7.03, "r²SCAN-D4": 7.34, "B2GP-PLYP-D3(BJ)": 7.38}, "agreement": "They agree on its sign, and span 0.46 eV (7% of ωB97M-V's).", "of_which_eV": {"zero-point": 0.01, "spin–orbit": -0.01}}, "the_ion's_relaxation_from_the_neutral's_structure_in_ωB97M-V_eV": -3.48, "the_orbital_that_is_emptied_in_ωB97M-V": {"percent_on": {"Cl 3p": 80, "Mo 4d": 7, "C 2p": 5, "F 2p": 4}, "rms_radius_Å": 1.9, "without_that_electron_it_is_a": "doublet"}, "notes": ["Mo(CF3)Cl5⁺ has 1 stretched or broken Mo–C bond (3.80 Å) and 1 new C–Cl contact at a bonding distance (1.82 Å).", "A spectrum is unlikely to show the adiabatic value, since that form is so unlike the neutral, and a barrier may lie between them.", "In the search's def2-SVP, the lowest form with the neutral's bonds is a doublet 3.0 eV higher, which may not be a minimum."]}, "attachment": {"vertical_electron_affinity": {"eV": {"ωB97M-V": 4.47, "PBE0-D3(BJ)": 4.17, "r²SCAN-D4": 3.83, "B2GP-PLYP-D3(BJ)": 3.9}, "agreement": "They agree on its sign, and span 0.64 eV (14% of ωB97M-V's).", "of_which_eV": {"spin–orbit": 0.0}}, "adiabatic_electron_affinity": {"eV": {"ωB97M-V": 4.81, "PBE0-D3(BJ)": 4.49, "r²SCAN-D4": 4.24, "B2GP-PLYP-D3(BJ)": 4.26}, "agreement": "They agree on its sign, and span 0.57 eV (12% of ωB97M-V's).", "of_which_eV": {"zero-point": 0.04, "spin–orbit": 0.0}}, "anion's_vertical_detachment_energy": {"eV": {"ωB97M-V": 4.98, "PBE0-D3(BJ)": 4.64, "r²SCAN-D4": 4.27, "B2GP-PLYP-D3(BJ)": 4.32}, "agreement": "They agree on its sign, and span 0.71 eV (14% of ωB97M-V's).", "of_which_eV": {"spin–orbit": 0.0}}, "the_ion's_relaxation_from_the_neutral's_structure_in_ωB97M-V_eV": -0.3, "the_extra_electron's_orbital_in_the_relaxed_anion_in_ωB97M-V": {"percent_on": {"Mo 4d": 63, "Cl 3p": 34}, "rms_radius_Å": 1.7, "without_that_electron_it_is_a": "singlet"}}, "breaking": {"a_threshold_is": "The least energy that an electron has to bring, for two parts at rest in their lowest forms. An ion can appear later than that, since no barrier or rate of breaking is calculated, and attachment happens only at the molecule's resonances, which aren't calculated either. A negative threshold means that the step gives out energy. To break a bond into neutrals or an ion pair, an electron usually has to excite the molecule first, which can take several eV more than the energy given. Only the breaks that are listed were calculated, and another, such as one within a ligand or the loss of H2 or HX, may need less.", "breaks": [{"parts": [{"species": "MoCl5", "name": "molybdenum pentachloride", "spins": {"MoCl5": "doublet", "MoCl5⁺": "singlet", "MoCl5⁻": "triplet"}, "in_ωB97M-V_eV": {"adiabatic ionisation energy": 9.47, "adiabatic electron affinity": 4.39}}, {"species": "CF3", "name": "trifluoromethyl radical", "spins": {"CF3": "doublet", "CF3⁺": "singlet", "CF3⁻": "singlet"}, "in_ωB97M-V_eV": {"adiabatic ionisation energy": 8.91, "adiabatic electron affinity": 1.84}}], "thresholds": [{"bond dissociation energy at 0 K": "Mo(CF3)Cl5 → MoCl5 + CF3", "eV": {"ωB97M-V": 0.28, "PBE0-D3(BJ)": 0.24, "r²SCAN-D4": 0.51, "B2GP-PLYP-D3(BJ)": 0.6}, "agreement": "They agree on its sign, and span 0.36 eV (129% of ωB97M-V's).", "of_which_eV": {"zero-point": -0.07, "spin–orbit": -0.02}}, {"dissociative ionisation": "e⁻ + Mo(CF3)Cl5 → MoCl5⁺ + CF3 + 2 e⁻", "eV": {"ωB97M-V": 9.74, "PBE0-D3(BJ)": 9.41, "r²SCAN-D4": 9.4, "B2GP-PLYP-D3(BJ)": 9.48}, "agreement": "They agree on its sign, and span 0.34 eV (3% of ωB97M-V's).", "of_which_eV": {"zero-point": -0.06, "spin–orbit": 0.0}, "dissociation_energy_of_Mo(CF3)Cl5⁺_into_these_in_ωB97M-V_eV": 2.82}, {"dissociative ionisation": "e⁻ + Mo(CF3)Cl5 → MoCl5 + CF3⁺ + 2 e⁻", "eV": {"ωB97M-V": 9.19, "PBE0-D3(BJ)": 9.32, "r²SCAN-D4": 9.63, "B2GP-PLYP-D3(BJ)": 9.67}, "agreement": "They agree on its sign, and span 0.48 eV (5% of ωB97M-V's).", "of_which_eV": {"zero-point": 0.0, "spin–orbit": -0.02}, "dissociation_energy_of_Mo(CF3)Cl5⁺_into_these_in_ωB97M-V_eV": 2.27}, {"dissociative attachment": "e⁻ + Mo(CF3)Cl5 → MoCl5⁻ + CF3", "eV": {"ωB97M-V": -4.12, "PBE0-D3(BJ)": -3.86, "r²SCAN-D4": -3.37, "B2GP-PLYP-D3(BJ)": -3.38}, "agreement": "They agree on its sign, and span 0.75 eV (18% of ωB97M-V's).", "of_which_eV": {"zero-point": -0.09, "spin–orbit": 0.0}, "dissociation_energy_of_Mo(CF3)Cl5⁻_into_these_in_ωB97M-V_eV": 0.69}, {"dissociative attachment": "e⁻ + Mo(CF3)Cl5 → MoCl5 + CF3⁻", "eV": {"ωB97M-V": -1.56, "PBE0-D3(BJ)": -1.26, "r²SCAN-D4": -0.99, "B2GP-PLYP-D3(BJ)": -1.05}, "agreement": "They agree on its sign, and span 0.57 eV (37% of ωB97M-V's).", "of_which_eV": {"zero-point": -0.15, "spin–orbit": -0.02}, "dissociation_energy_of_Mo(CF3)Cl5⁻_into_these_in_ωB97M-V_eV": 3.25}, {"ion pair": "e⁻ + Mo(CF3)Cl5 → MoCl5⁻ + CF3⁺ + e⁻", "eV": {"ωB97M-V": 4.8, "PBE0-D3(BJ)": 5.23, "r²SCAN-D4": 5.75, "B2GP-PLYP-D3(BJ)": 5.69}, "agreement": "They agree on its sign, and span 0.95 eV (20% of ωB97M-V's).", "of_which_eV": {"zero-point": -0.02, "spin–orbit": 0.0}}]}, {"parts": [{"species": "Mo(CF3)Cl4", "name": "tetrachloro(trifluoromethyl)molybdenum", "spins": {"Mo(CF3)Cl4": "doublet", "Mo(CF3)Cl4⁺": "triplet", "Mo(CF3)Cl4⁻": "triplet"}, "in_ωB97M-V_eV": {"adiabatic ionisation energy, to Mo(CF3)Cl4⁺ (rearranged)": 8.23, "adiabatic electron affinity": 4.43}, "notes": ["Mo(CF3)Cl4⁺ has 1 stretched or broken Mo–C bond (3.47 Å) and 1 new C–Cl contact at a bonding distance (1.90 Å).", "In the search's def2-SVP, the lowest form with the neutral's bonds is a singlet 1.0 eV higher, which may not be a minimum."]}, {"species": "Cl", "name": "chlorine atom", "spins": {"Cl": "doublet", "Cl⁺": "triplet", "Cl⁻": "singlet"}, "in_ωB97M-V_eV": {"adiabatic ionisation energy": 12.99, "adiabatic electron affinity": 3.59}}], "thresholds": [{"bond dissociation energy at 0 K": "Mo(CF3)Cl5 → Mo(CF3)Cl4 + Cl", "eV": {"ωB97M-V": 1.25, "PBE0-D3(BJ)": 1.45, "r²SCAN-D4": 1.78, "B2GP-PLYP-D3(BJ)": 1.74}, "agreement": "They agree on its sign, and span 0.53 eV (42% of ωB97M-V's).", "of_which_eV": {"zero-point": -0.05, "spin–orbit": -0.04}}, {"dissociative ionisation": "e⁻ + Mo(CF3)Cl5 → Mo(CF3)Cl4⁺ (rearranged) + Cl + 2 e⁻", "eV": {"ωB97M-V": 9.47, "PBE0-D3(BJ)": 9.72, "r²SCAN-D4": 10.24, "B2GP-PLYP-D3(BJ)": 10.29}, "agreement": "They agree on its sign, and span 0.82 eV (9% of ωB97M-V's).", "of_which_eV": {"zero-point": -0.03, "spin–orbit": -0.04}, "dissociation_energy_of_Mo(CF3)Cl5⁺_into_these_in_ωB97M-V_eV": 2.56}, {"dissociative ionisation": "e⁻ + Mo(CF3)Cl5 → Mo(CF3)Cl4 + Cl⁺ + 2 e⁻", "eV": {"ωB97M-V": 14.23, "PBE0-D3(BJ)": 14.42, "r²SCAN-D4": 14.81, "B2GP-PLYP-D3(BJ)": 14.62}, "agreement": "They agree on its sign, and span 0.58 eV (4% of ωB97M-V's).", "of_which_eV": {"zero-point": -0.05, "spin–orbit": -0.01}, "dissociation_energy_of_Mo(CF3)Cl5⁺_into_these_in_ωB97M-V_eV": 7.31}, {"dissociative attachment": "e⁻ + Mo(CF3)Cl5 → Mo(CF3)Cl4⁻ + Cl", "eV": {"ωB97M-V": -3.18, "PBE0-D3(BJ)": -2.69, "r²SCAN-D4": -2.17, "B2GP-PLYP-D3(BJ)": -2.34}, "agreement": "They agree on its sign, and span 1.01 eV (32% of ωB97M-V's).", "of_which_eV": {"zero-point": -0.09, "spin–orbit": -0.04}, "dissociation_energy_of_Mo(CF3)Cl5⁻_into_these_in_ωB97M-V_eV": 1.62}, {"dissociative attachment": "e⁻ + Mo(CF3)Cl5 → Mo(CF3)Cl4 + Cl⁻", "eV": {"ωB97M-V": -2.34, "PBE0-D3(BJ)": -2.07, "r²SCAN-D4": -1.79, "B2GP-PLYP-D3(BJ)": -1.77}, "agreement": "They agree on its sign, and span 0.57 eV (24% of ωB97M-V's).", "of_which_eV": {"zero-point": -0.05, "spin–orbit": 0.0}, "dissociation_energy_of_Mo(CF3)Cl5⁻_into_these_in_ωB97M-V_eV": 2.47}, {"ion pair": "e⁻ + Mo(CF3)Cl5 → Mo(CF3)Cl4⁺ (rearranged) + Cl⁻ + e⁻", "eV": {"ωB97M-V": 5.89, "PBE0-D3(BJ)": 6.2, "r²SCAN-D4": 6.67, "B2GP-PLYP-D3(BJ)": 6.79}, "agreement": "They agree on its sign, and span 0.90 eV (15% of ωB97M-V's).", "of_which_eV": {"zero-point": -0.03, "spin–orbit": 0.0}}]}], "notes": ["In ωB97M-V the lowest dissociative ionisation here is e⁻ + Mo(CF3)Cl5 → MoCl5 + CF3⁺ + 2 e⁻, at 9.19 eV. Another is lower in r²SCAN-D4 and B2GP-PLYP-D3(BJ).", "In ωB97M-V the lowest dissociative attachment here is e⁻ + Mo(CF3)Cl5 → MoCl5⁻ + CF3, at -4.12 eV. It's the lowest in the other methods too."]}, "structures": [{"species": "Mo(CF3)Cl5", "spin": "singlet", "in_ωB97X-D3(BJ)": {"parts": [{"part": "Mo", "count": 1, "Hirshfeld_charge_e": 0.65}, {"part": "CF3", "count": 1, "distances_Å": {"Mo–C": 2.219}, "Hirshfeld_charge_e": -0.07}, {"part": "Cl", "count": 1, "distances_Å": {"Mo–Cl": 2.349}, "Hirshfeld_charge_e": -0.18}, {"part": "Cl", "count": 2, "distances_Å": {"Mo–Cl": 2.227}, "Hirshfeld_charge_e": -0.07}, {"part": "Cl", "count": 1, "distances_Å": {"Mo–Cl": 2.235}, "Hirshfeld_charge_e": -0.09}, {"part": "Cl", "count": 1, "distances_Å": {"Mo–Cl": 2.275}, "Hirshfeld_charge_e": -0.16}], "angles_degrees": {"C–Mo–Cl": [72, 80, 119, 151], "Cl–Mo–Cl": [79, 87, 88, 90, 95, 103, 154, 169]}, "zero_point_energy_eV": 0.593, "atoms_Å": "Mo 0.000 0.000 0.000; F 0.383 -1.127 2.845; C 0.720 -0.094 2.097; F -0.058 0.974 2.447; F 1.980 0.196 2.358; Cl 1.518 -1.785 0.164; Cl -1.689 -1.104 0.941; Cl 0.004 -0.766 -2.100; Cl -1.508 1.602 -0.578; Cl 1.561 1.586 -0.052"}}, {"species": "Mo(CF3)Cl5⁺", "spin": "doublet", "⟨S²⟩_in_ωB97M-V": 0.76, "starts_relaxed": {"by the learned potential": 16, "by DFT": 3}, "in_ωB97X-D3(BJ)": {"parts": [{"part": "Mo", "count": 1, "Hirshfeld_charge_e": 0.7, "Hirshfeld_spin": 0.76}, {"part": "CF3", "count": 1, "distances_Å": {"Mo–C": 3.795}, "Hirshfeld_charge_e": 0.17, "Hirshfeld_spin": 0.0}, {"part": "Cl", "count": 1, "distances_Å": {"Mo–Cl": 2.797}, "Hirshfeld_charge_e": 0.06, "Hirshfeld_spin": 0.0}, {"part": "Cl", "count": 2, "distances_Å": {"Mo–Cl": 2.17}, "Hirshfeld_charge_e": 0.02, "Hirshfeld_spin": 0.03}, {"part": "Cl", "count": 1, "distances_Å": {"Mo–Cl": 2.178}, "Hirshfeld_charge_e": 0.0, "Hirshfeld_spin": 0.1}, {"part": "Cl", "count": 1, "distances_Å": {"Mo–Cl": 2.168}, "Hirshfeld_charge_e": 0.02, "Hirshfeld_spin": 0.09}], "angles_degrees": {"C–Mo–Cl": [27, 67, 77, 105, 156], "Cl–Mo–Cl": [78, 83, 98, 99, 113, 114, 126, 177]}, "zero_point_energy_eV": 0.607, "atoms_Å": "Mo 0.000 0.000 0.000; F 0.833 -1.753 3.806; C 1.730 -0.989 3.230; F 1.353 0.276 3.287; F 2.904 -1.147 3.777; Cl 1.862 -1.471 1.482; Cl -1.370 -0.754 1.505; Cl 0.640 -1.489 -1.455; Cl -1.427 1.063 -1.239; Cl 1.442 1.590 0.294"}}, {"species": "Mo(CF3)Cl5⁻", "spin": "doublet", "⟨S²⟩_in_ωB97M-V": 0.76, "starts_relaxed": {"by the learned potential": 16, "by DFT": 3}, "in_ωB97X-D3(BJ)": {"parts": [{"part": "Mo", "count": 1, "Hirshfeld_charge_e": 0.56, "Hirshfeld_spin": 0.84}, {"part": "CF3", "count": 1, "distances_Å": {"Mo–C": 2.21}, "Hirshfeld_charge_e": -0.29, "Hirshfeld_spin": -0.03}, {"part": "Cl", "count": 1, "distances_Å": {"Mo–Cl": 2.398}, "Hirshfeld_charge_e": -0.31, "Hirshfeld_spin": 0.04}, {"part": "Cl", "count": 2, "distances_Å": {"Mo–Cl": 2.287}, "Hirshfeld_charge_e": -0.22, "Hirshfeld_spin": 0.06}, {"part": "Cl", "count": 1, "distances_Å": {"Mo–Cl": 2.286}, "Hirshfeld_charge_e": -0.22, "Hirshfeld_spin": 0.0}, {"part": "Cl", "count": 1, "distances_Å": {"Mo–Cl": 2.332}, "Hirshfeld_charge_e": -0.29, "Hirshfeld_spin": 0.04}], "angles_degrees": {"C–Mo–Cl": [74, 81, 114, 153], "Cl–Mo–Cl": [80, 85, 93, 97, 102, 154, 172]}, "zero_point_energy_eV": 0.554, "atoms_Å": "Mo 0.000 0.000 0.000; F 0.403 -1.053 2.879; C 0.706 -0.008 2.094; F -0.026 1.058 2.573; F 1.991 0.275 2.352; Cl 1.573 -1.802 0.174; Cl -1.765 -1.094 0.957; Cl -0.049 -0.800 -2.141; Cl -1.561 1.666 -0.474; Cl 1.541 1.683 -0.149"}}], "notes_on_the_results": {"doubts": ["ωB97M-V lies 0.49 eV outside the other functionals' range for e⁻ + Mo(CF3)Cl5 → Mo(CF3)Cl4⁻ + Cl (and over 0.3 eV for the adiabatic electron affinity, the anion's vertical detachment energy and 3 more thresholds), so the main value is unsure. In smaller compounds of transition metals where it did so, CCSD(T) usually lay towards the others."]}, "run_times": ["ωB97X-D3(BJ) relaxations of a neutral species, with its vibrations, and its single points in four functionals and with spin–orbit coupling, and its ions at that structure, its Hartree–Fock orbitals and its dipole in small fields, in PySCF, 4 runs (6 to 10 atoms): 1,322 to 3,833 s each on 8 vCPUs (AMD EPYC, Intel Xeon).", "search over the ions' shapes, conformers and spins, with the learned potential OrbMol-v2, 4 runs (4 to 10 atoms): 17 to 53 s each on 4 vCPUs (AMD EPYC).", "ωB97X-D3(BJ) relaxations of a cation, with its vibrations, and its single points in four functionals and with spin–orbit coupling, in PySCF, 3 runs (6 to 10 atoms): 2,015 to 4,288 s each on 8 vCPUs (AMD EPYC).", "ωB97X-D3(BJ) relaxations of an anion, with its vibrations, and its single points in four functionals and with spin–orbit coupling, in PySCF, 3 runs (6 to 10 atoms): 1,969 to 4,258 s each on 8 vCPUs (AMD EPYC).", "ωB97X-D3(BJ) relaxations of a neutral species, with its vibrations, and its single points in four functionals and with spin–orbit coupling, and its ions at that structure, its Hartree–Fock orbitals and its dipole in small fields, in PySCF, 2 runs (1 to 4 atoms): 20 to 141 s each on 4 vCPUs (AMD EPYC).", "ωB97X-D3(BJ) relaxations of a cation, with its vibrations, and its single points in four functionals and with spin–orbit coupling, in PySCF, 2 runs (1 to 4 atoms): 14 to 104 s each on 4 vCPUs (AMD EPYC).", "ωB97X-D3(BJ) relaxations of an anion, with its vibrations, and its single points in four functionals and with spin–orbit coupling, in PySCF, 2 runs (1 to 4 atoms): 13 to 121 s each on 4 vCPUs (AMD EPYC).", "search over shapes, conformers and spins, with the learned potential OrbMol-v2 (9 atoms): 33 s on 4 vCPUs (AMD EPYC)."]}